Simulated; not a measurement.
{"formula": "Sr4Te3Se", "space_group": "P2/c", "property": "large polarons", "method": {"name": "r²SCAN+rVV10, by Fröhlich's model and Feynman's solution of it, from the band masses, the Born charges and the vibrations at Γ, with the response to a field in r²SCAN", "program": "dft", "known_error": "In our tests on six simple semiconductors and halides, the electrons' coupling lay within 20% of the value that follows from measurements in five (listed by Devreese, arXiv:cond-mat/0004497) and was half of it in CuCl (whose measured phonon we took from memory), and holes, edges of d or f bands and compounds of Pb, Bi or Po weren't tested."}, "notes": ["Spin–orbit coupling is left out. Where an edge is made of the levels of Te or Se, other than s levels, it can change that carrier's mass severalfold, and the other values change with the mass.", "Masses are in electron masses, at the polar phonons' energy from each band edge, and α is the Fröhlich coupling. The model leaves out short-range forces, which can trap a carrier whatever its α.", "Here k is in the reciprocal vectors of the cell that is given.", "The remaining notes are on the crystal's structure and ground state.", "The gap in r²SCAN+rVV10 is typically 20 to 30% too narrow, by our tests.", "With spin–orbit coupling a gap in r²SCAN+rVV10 is usually too narrow, so it needn't be nearer the real one than the gap without."], "structure": {"cell": {"a": 8.043, "b": 9.288, "c": 8.033, "beta": 109.49}, "sites": [["Sr", "4g", 0.2538, 0.132, 0.0073], ["Sr", "4g", 0.2621, 0.3814, 0.4977], ["Te", "2e", 0, 0.1258, 0.25], ["Te", "2e", 0, 0.624, 0.25], ["Te", "2f", 0.5, 0.8739, 0.25], ["Se", "2f", 0.5, 0.3772, 0.25]], "relaxed_in": "r²SCAN+rVV10", "starting_structure": "a calculated one from the Alexandria database"}, "values": {"electron_frohlich_coupling": null, "electron_polaron_binding_meV": null, "electron_polaron_mass_m_e": null, "hole_frohlich_coupling": 1.74, "hole_polaron_binding_meV": 38, "hole_polaron_mass_m_e": 0.83, "mean_longitudinal_polar_phonon_meV": 21}, "ground_state": {"method": "r²SCAN+rVV10", "program": "dft", "energy_above_hull_meV_per_atom": 16, "magnetic_order": "none"}, "notes_on_the_results": {"notes": ["ε∞ is 5.23 and ε₀ is 10.5, and 1/ε∞ − 1/ε₀, as a mean over directions, is 0.0959. The longitudinal polar modes that screen most lie at about 22 meV.", "Electrons, at Γ: the conductivity mass is 0.36, and α uses ⟨√m⟩² = 0.40. Summed over the polar modes, α is 1.53, and with a mean phonon of 21 meV the length √(ħ/2mω) is 21.1 Å. The polaron is bound by 33.4 meV, and its mass is 0.50. With the band's anisotropy, the coupling adds to the polaron's mass, to first order, as α = 1.74 would in a round band. By direction and band, the masses run from about 0.26 to 1.2 or more, so one mass stands for them only roughly. None of these numbers for the electrons counts as a value, since in r²SCAN+rVV10 another valley at the zone-boundary point k = (0.5, 0, −0.5), or a flat stretch of the band, lies within 0.05 eV of their edge, and the model leaves that out.", "Holes, at Γ: the conductivity mass is 0.58, and α uses ⟨√m⟩² = 0.52, over 2 bands. Summed over the polar modes, α is 1.74, and with a mean phonon of 21 meV the length √(ħ/2mω) is 18.5 Å. The polaron is bound by 38.2 meV, and its mass is 0.83. With the band's anisotropy, the coupling adds to the polaron's mass, to first order, as α = 1.93 would in a round band. The bands' mixing, which is left out, would make the polaron heavier. By direction and band, the masses run from about 0.21 to 1.2 or more, so one mass stands for them only roughly.", "Each band within 0.12 eV of an edge is calculated out to 0.4 Å⁻¹ from it, and interpolated smoothly between the calculated directions. The conductivity mass is from the carriers' mean squared speed in those bands, by Boltzmann's weights. Their kT is set to two fifths of the phonons' energy, so that a parabolic band's current would be carried at that energy.", "For the coupling and the range of masses, a band is taken as a parabola in each direction, which understates α and the polaron's mass where it flattens further out. Where it doesn't reach the phonons' energy, the parabola is fitted where it comes nearest to that, and is rough. In the coupling, a split-off band counts by its Boltzmann factor at 300 K, or is left out if it's over 0.04 eV away and flat in some direction. A polaron's mass is the conductivity mass times the factor that Feynman's whole solution gives for the ellipsoid that best fits its band."]}, "run_times": {"this_property": ["r²SCAN+rVV10 finite-difference Γ-point phonons with their ground state (16 atoms, 36 k-points): 2.6 min on 16 vCPUs (AMD EPYC).", "r²SCAN DFPT permittivity and Born charges with their ground state (16 atoms, 36 k-points, further k-points of its own for the field's response): 75 s on 16 vCPUs (AMD EPYC).", "r²SCAN+rVV10 single point with band energies, 3 runs (16 atoms, 16 k-points): from 13 s (bands at 28 k-points) to 27 s (bands at 105 k-points) on 16 vCPUs (AMD EPYC), summing to 55 s.", "Together these used 76 vCPU-minutes."]}}